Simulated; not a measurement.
{"title": "Selective deposition: binding and first reactions of pyridine on bare C54-TiSi₂(001)", "notation": "A star marks what is bound to the surface. py is pyridine.", "series": [{"series": "Selective deposition: pyridine on each surface", "what_changes": "the surface"}, {"series": "Selective deposition: each inhibitor on bare C54-TiSi₂(001)", "what_changes": "the inhibitor"}], "method": {"slab": "The slab was cut from the bulk crystal, with 4 atomic layers. The lowest 2 are held at the bulk's places. For this record DFT relaxed all but the 48 held atoms of the slab's 96 (Ti₃₂Si₆₄), in a periodic cell of 12.55 by 12.62 Å at 98° (1.57 nm²) that is 25 Å high.", "dft": "Plane-wave PAW DFT, with a cutoff of 510 eV (around which the plane waves fade out), a 3×3 mesh of k-points centred on Γ, Gaussian smearing of 0.2 eV and a dipole correction. Each gas is one molecule in a box, at the same cutoff. Structures were converged on r²SCAN+rVV10's own forces, to 0.03 eV/Å unless a doubt says otherwise, by our optimiser, in which a learned potential only chooses the next point. Each energy is then a single point with a search for lower electronic states, magnetic ones included. The values in optB88-vdW, rev-vdW-DF2 and RPBE are such single points on r²SCAN+rVV10's structures, and not those methods' own minima or saddles. RPBE has no dispersion term, so can put a state that dispersion binds, as it does a large adsorbed molecule, far too high.", "search_for_poses": "Poses of the whole molecule were proposed by the learned potential PET-MAD-S 1.6.0 and another learned potential, from 240 starts and by brief heating. DFT relaxed 6 of the lowest. The bound state is the lowest that stayed whole, of those and of the reactions' own starts, and a lower one may exist.", "search_for_reactions": "The sorts of reaction were chosen by rule, from the molecule's groups and the face's sites. Each was searched with the potential PET-MAD (PET-MAD-S 1.6, learned from r²SCAN without spin), with D3(BJ) added, from many docked starts at a few sites of each kind and from the lowest poses, by climbing from half-made bonds and by driving them. DFT followed the likeliest paths of the likeliest sorts, going by their tops and by how firmly their products are held. A product is its own path's, and a lower one may lie at another site. A saddle has a negative curvature in DFT, and was followed down on both sides. No barrier was searched for between the gas, the bound state and a path's own start. A lower path, or another reaction altogether, may exist.", "warnings": "The optimiser's points go through the program's interface for dynamics, which can warn of a trajectory's energy whenever the search jumps to an unrelated structure. A real change of electronic state at a given structure shows against its single point, and is then listed as a doubt.", "states": "All of these are r²SCAN+rVV10's, unless a key names another method. An atom's number is its place in the cell, and a bonded neighbour is any atom within about 1.3 times the sum of the covalent radii, which at a saddle can be a mere contact. Energies count from the surface before the step, with any arriving gas far away. An imaginary wavenumber is from DFT's curvature along a direction that the optimiser's model gave, so its size is a lower limit. Where a molecule has no bound empty level, its LUMO is a state of its box. The dipole is the whole cell's, and is positive where its positive end is on top. Lists of vibrations hold the other atoms still, and so can give a smaller imaginary one. Positions are those of the molecule and the atoms that hold it, with the vacuum along +z."}, "known_errors": ["This method's transition states missed our check against measurements: r²SCAN+rVV10 put 18 of 19, mostly of small molecules on silicon and metals, lower against the gas than experiments do, and was off by 0.38 eV on average (76% of their mean size, or 3.7 decades in a rate at 250 °C), and rev-vdW-DF2 by 0.30 eV (59%). A second check judged r²SCAN+rVV10's mean errors by pass marks that we fixed beforehand. Its measurements are mostly of small molecules, and its desorptions mostly of weakly bound ones, near 200 K. The 55 free-energy barriers to desorption from metals were 22% off, mostly too high, which passes, but is no better than guessing one value for all (rev-vdW-DF2 was 30% off, mostly too low, and misses). Without Au and Ag r²SCAN+rVV10's error is 32%, which would miss. The 31 on bare oxides and graphite were 18% off, which passes (rev-vdW-DF2 was 29% off, and misses). The 20 prefactors of desorption were 1.5 decades off, mostly too high, which only just passes, but is no better than guessing one value for all. The 16 free-energy barriers to a first reaction on metals were 26% off, mostly too low, which misses (rev-vdW-DF2 was 26% off, mostly too low, and misses). The 14 free-energy barriers to a layer's decomposition on metals were 51% off, mostly too high, which misses, and is no better than guessing one value for all (rev-vdW-DF2 was 50% off, and misses). The worst was four times too high, in a perfect layer that left its fragments no free site, and 3 more layers gave no value. The 10 chances that a precursor reacts at a collision were 4.2 decades off, too high in 8, which misses, and is no better than guessing one value for all (rev-vdW-DF2 was 4.0 decades off, too high in 8, and misses). About half of those references are our estimates from the dose that saturates a face, whereas the calculation is for its best site. The 12 chances that H₂ or CH₄ reacts at a collision with a metal were 1.6 decades off, too high in 12, which passes (rev-vdW-DF2 was 1.0 decades off, too high in 10, and passes). The 43 full layers' densities were 27% off, which misses. On metals the outcome was right for 42 of 43 molecules that react on heating, and 18 of 27 that leave whole, which misses. Another 5 of its slowest cases hadn't ended. No rate was checked for a precursor of Mo, Ru or Hf, on a native oxide, or for any precursor on a layer.", "In r²SCAN+rVV10, 39 bound states moved by 0.02 eV on average (1% of the binding), and by 0.2 eV at most. The tops of 34 fastest reactions moved by 0.11 eV (11% of the barrier): four were lower by 0.1 to 0.5 eV, and three were higher, the worst by 0.8 and 1.2 eV. Once a slower reaction's top fell by 0.5 eV, which made it the fastest. Both searches share their potentials and their rules for sites, so they can miss the same path.", "Outside the rates, energies are electronic ones, extrapolated to no smearing, with no zero-point, thermal or entropy terms and no spin–orbit coupling. They hold for this slab and coverage, and the slab's size wasn't varied for this case.", "The face is one ideal slab, without steps, defects or impurities other than any that its description names, and it carries one such molecule in each cell.", "These are calculated steps on ideal slabs, and no forecast of whether or where a film grows, even where the methods agree. A rule that we built on such steps called 22 of 50 published cases of selective deposition rightly (44%), where always saying “no selectivity” gets 25.", "The TiSi₂(001) slab isn't in its lowest form. The values here count from the slab as it was prepared, unless they say otherwise. We didn't test whether a state has taken a lower form."], "binding": {"value": {"quantity": "adsorption energy, which is negative where it binds. With its sign turned it's the barrier to desorption, if none lies in the way of adsorption", "eV": {"r²SCAN+rVV10": -1.53, "optB88-vdW": -1.42, "rev-vdW-DF2": -1.46, "RPBE": -0.15}, "agreement": "The slab's 3 methods with dispersion agree on the sign, and span 0.11 eV, or 7% of r²SCAN+rVV10's value. RPBE, without dispersion, has the same sign as r²SCAN+rVV10."}, "relaxed_poses_above_the_lowest_in_r²SCAN+rVV10_eV": "0.00, 0.10, 0.11, 0.11, 0.11, 0.16. These are the relaxations' own energies, before any search for a lower magnetic state.", "held_by": "1 bond between its C and the face's Si, 1 bond between its N and the face's Si, 1 bond between its N and the face's Ti and 1 bond between its C and the face's Ti", "shortest_distances_Å": {"its C to the face's Si": 1.97, "its N to the face's Si": 1.95, "its N to the face's Ti": 2.29}, "its_most_stretched_bond": "C–N, by 12%", "states": {"the surface alone": {"bonded_neighbours_Å": {"Si87": "Si61 2.43, Si91 2.51, Si93 2.73, Ti77 2.58, Ti55 2.61, Ti79 2.78, Ti76 2.85", "Si92": "Si68 2.43, Si88 2.51, Si82 2.72, Ti74 2.58, Ti55 2.61, Ti76 2.77, Ti79 2.86"}, "bader_charges_e": {"Si87": -0.66, "Si92": -0.66}, "work_function_eV": 3.84, "dipole_e_Å": 0.05}, "the free molecule": {"bonded_neighbours_Å": {"C99": "H105 1.09, N100 1.33, C98 1.39", "N100": "C99 1.33, C101 1.33"}, "bader_charges_e": {"C99": 0.58, "N100": -1.24}, "homo_lumo_gap_eV": {"r²SCAN+rVV10": 4.56}}, "the bound molecule": {"bonded_neighbours_Å": {"Si87": "N100 1.95, Si61 2.50, Si91 2.56, Si93 2.66, Ti55 2.56, Ti77 2.64, Ti79 2.70, Ti76 2.94", "Si92": "C99 1.97, Si88 2.53, Si68 2.53, Si82 2.62, Ti74 2.62, Ti55 2.64, Ti76 2.84, Ti79 2.93", "C99": "H105 1.10, C98 1.49, N100 1.49, Si92 1.97", "N100": "C101 1.41, C99 1.49, Si87 1.95, Ti79 2.29"}, "bader_charges_e": {"Si87": 0.08, "Si92": 0.16, "C99": -0.27, "N100": -1.46, "sum over the atoms from the gas": -1.46}, "work_function_eV": 3.56, "dipole_e_Å": 0.28}}, "vibrations": {"method": "r²SCAN+rVV10, harmonic, with imaginary wavenumbers written as negative", "moving_atoms": "C5H5NSi2", "zero_point_energy_less_the_reactants_eV": -0.03, "wavenumbers_per_cm": [3194, 3160, 3148, 3066, 2906, 1595, 1489, 1436, 1366, 1268, 1216, 1163, 1099, 1077, 1008, 992, 971, 947, 914, 861, 753, 716, 677, 613, 602, 492, 394, 362, 341, 296, 275, 243, 215, 203, 189, 154, 133, 95, 66]}, "positions_Å": "Ti76 5.90 8.63 12.49; Ti79 1.39 6.95 12.50; Si87 4.03 6.36 12.43; Si92 3.14 9.30 12.51; C97 5.40 7.61 15.49; C98 4.84 8.62 14.77; C99 3.45 8.46 14.26; N100 3.12 7.03 14.02; C101 3.50 6.19 15.07; C102 4.64 6.43 15.78; H103 6.41 7.71 15.88; H104 5.31 9.60 14.74; H105 2.70 8.90 14.96; H106 2.93 5.28 15.20; H107 4.98 5.72 16.52"}, "reactions": [{"sort": "scission of one of its C–H bonds", "equation": "pyridine → C₅H₄N* + H*, by C–H scission", "reacting_bonds": {"where_the_path's_search_began": "at a C bonded to one C, one H and one N, with the molecule's H brought to a Si atom bonded to two Si and four Ti, and its C to a Si atom bonded to two Si and four Ti", "bonds_to_break": ["C99–H105"], "pairs_that_the_search_drew_together": ["H105–Si81", "C99–Si93"]}, "outcome": "One saddle was found on the path.", "doubts": ["Some of these results are doubtful; see the notes after them."], "values": [{"quantity": "barrier, from the bound molecule to the highest saddle", "eV": {"r²SCAN+rVV10": 0.56, "optB88-vdW": 0.54, "rev-vdW-DF2": 0.54, "RPBE": 0.24}, "agreement": "The slab's 3 methods with dispersion span 0.02 eV, or 4% of r²SCAN+rVV10's value."}, {"quantity": "energy of the highest saddle, from the reactants apart", "eV": {"r²SCAN+rVV10": -0.97, "optB88-vdW": -0.88, "rev-vdW-DF2": -0.92, "RPBE": 0.1}, "agreement": "The slab's 3 methods with dispersion agree on the sign, and span 0.09 eV, or 9% of r²SCAN+rVV10's value. RPBE, without dispersion, has the opposite sign to r²SCAN+rVV10."}, {"quantity": "reaction energy with all the products on the surface, from the reactants apart", "eV": {"r²SCAN+rVV10": -1.63, "optB88-vdW": -1.56, "rev-vdW-DF2": -1.55, "RPBE": -0.5}, "agreement": "The slab's 3 methods with dispersion agree on the sign, and span 0.08 eV, or 5% of r²SCAN+rVV10's value. RPBE, without dispersion, has the same sign as r²SCAN+rVV10."}], "states": [{"state": "the path's start", "is": "a minimum", "energy_eV": -1.08, "lengths_Å": {"C99–H105": 1.13, "H105–Si81": 2.5, "C99–Si93": 2.01}, "bonded_neighbours_Å": {"Si81": "Si58 2.41, Si94 2.56, Si90 2.76, Ti49 2.54, Ti74 2.55, Ti77 2.74, Ti73 3.12", "Si93": "C99 2.01, Si87 2.57, Si69 2.58, Si83 2.63, Ti79 2.61, Ti49 2.65, Ti73 2.88, Ti77 2.99", "C99": "H105 1.13, N100 1.45, C98 1.47, Si93 2.01", "H105": "C99 1.13"}, "bader_charges_e": {"Si81": -0.56, "Si93": 0.15, "C99": -0.19, "H105": -0.02, "sum over the atoms from the gas": -1.01}, "work_function_eV": 3.74, "dipole_e_Å": 0.12, "other_bonds_since_the_reactants": "Ti73–N100 formed, and Si81–Si93 parted"}, {"state": "the saddle", "is": "a saddle", "energy_eV": -0.97, "lengths_Å": {"C99–H105": 1.37, "H105–Si81": 2.0, "C99–Si93": 1.95}, "imaginary_wavenumber_per_cm": 734, "bonded_neighbours_Å": {"Si81": "Si58 2.44, Si94 2.55, Si90 2.76, Ti49 2.55, Ti74 2.56, Ti77 2.68, Ti73 3.05", "Si93": "C99 1.95, Si87 2.53, Si69 2.56, Si83 2.63, Ti79 2.59, Ti49 2.65, Ti73 2.90, Ti77 2.91", "C99": "H105 1.37, N100 1.41, C98 1.44, Si93 1.95", "H105": "C99 1.37"}, "bader_charges_e": {"Si81": -0.43, "Si93": 0.21, "C99": -0.21, "H105": -0.17, "sum over the atoms from the gas": -1.14}, "work_function_eV": 3.61, "dipole_e_Å": 0.24, "other_bonds_since_the_reactants": "Ti73–N100 formed, and Si81–Si93 parted"}, {"state": "the path's end", "is": "a minimum", "energy_eV": -1.63, "lengths_Å": {"C99–H105": 2.46, "H105–Si81": 1.65, "C99–Si93": 1.91}, "bonded_neighbours_Å": {"Si81": "H105 1.65, Si58 2.51, Si94 2.55, Si90 2.86, Ti49 2.56, Ti74 2.58, Ti77 2.64, Ti73 3.09", "Si93": "C99 1.91, Si87 2.50, Si69 2.62, Si83 2.72, Ti79 2.62, Ti49 2.67, Ti77 2.85, Ti73 2.95", "C99": "N100 1.37, C98 1.39, Si93 1.91", "H105": "Si81 1.65, Ti77 1.94"}, "bader_charges_e": {"Si81": -0.02, "Si93": 0.24, "C99": -0.14, "H105": -0.67, "sum over the atoms from the gas": -1.54}, "work_function_eV": 3.38, "dipole_e_Å": 0.44, "other_bonds_since_the_reactants": "Ti73–N100 and Ti77–H105 formed, and Si81–Si93 parted"}], "vibrations_at_its_top": {"method": "r²SCAN+rVV10, harmonic, with imaginary wavenumbers written as negative", "moving_atoms": "C5H5NSi2", "zero_point_energy_less_the_reactants_eV": -0.17, "wavenumbers_per_cm": [3201, 3165, 3136, 3134, 1614, 1516, 1468, 1410, 1279, 1223, 1169, 1132, 1075, 1048, 1031, 979, 968, 948, 905, 830, 737, 707, 664, 647, 478, 398, 380, 325, 291, 270, 222, 200, 187, 179, 163, 98, 81, 41, -735]}, "positions_Å": {"the saddle": "Ti49 2.70 3.13 10.38; Si58 3.56 0.52 10.25; Ti73 0.41 2.34 12.49; Ti74 4.02 -0.78 12.39; Ti77 5.01 3.84 12.36; Si81 3.40 1.71 12.38; Si90 1.34 -0.13 12.38; Si93 2.22 4.61 12.53; Si94 5.89 1.16 12.45; C97 2.14 3.96 16.71; C98 2.61 4.42 15.52; C99 2.25 3.76 14.29; N100 1.20 2.82 14.36; C101 0.82 2.33 15.56; C102 1.27 2.85 16.75; H103 2.43 4.45 17.64; H104 3.31 5.25 15.47; H105 3.35 3.09 13.82; H106 0.09 1.53 15.53; H107 0.92 2.43 17.68", "the path's end": "Ti73 0.41 2.33 12.47; Ti77 5.02 3.89 12.37; Si81 3.45 1.76 12.43; Si93 2.28 4.61 12.59; C97 2.12 3.97 16.78; C98 2.49 4.50 15.56; C99 1.97 3.98 14.37; N100 1.09 2.94 14.42; C101 0.73 2.41 15.61; C102 1.22 2.89 16.80; H103 2.51 4.37 17.70; H104 3.19 5.33 15.50; H105 3.99 2.80 13.60; H106 0.04 1.58 15.57; H107 0.91 2.44 17.74"}, "notes_on_the_results": {"doubts": ["By the path's start, Si81–Si93 parted too. The energies include that."]}}], "rates": {"about": "Rates are by transition-state theory, from each named method's energies on r²SCAN+rVV10's structures, with a value for each temperature. The spread is the range of the methods' logarithms. rev-vdW-DF2 and optB88-vdW are close kin, so their agreement shows little. Gases are ideal, with their translation, rigid rotation, symmetry number and spin. Calculated vibrations are r²SCAN+rVV10's harmonic ones, of the whole molecule and of the surface's light atoms that it engages. A small imaginary one counts as real, and any under 50 cm⁻¹ is raised to that. Every site is taken to cover 0.2 nm², to match the calculated one, to ignore its neighbours and to trap each molecule that strikes it while it's empty. Desorption follows from that by detailed balance. “At once” marks a constant over kT/h, about 10¹³ s⁻¹, where this theory fails and no spread is given. A reaction's rate is how fast an unreacted site is converted for good, if that were its only reaction. A product can fall back until its by-product leaves, or until a further step uses it up, which is assumed to take a second. Only the time that a site spends unreacted is counted, so a rate can exceed that step's. An H atom that splits off an arriving molecule on a metal is assumed not to return. The rate includes the wait for a molecule, so it can't exceed the collisions, and methods that all reach that limit may still differ on the barrier. Tunnelling, other conformers and a weakly bound molecule's free gliding are left out, so the spread isn't the whole error. These are single steps on an ideal face, and not rates of growth.", "celsius": [150, 250, 350, 450], "gas_pressure_Pa": 10, "log10_collisions_with_a_site_per_second": [4.5, 4.4, 4.4, 4.3], "the_whole_molecule": {"vibrations": "calculated", "entropy_of_adsorption_J_per_mol_K_at_250_C_and_1_bar": -187, "desorption": {"log10_prefactor_per_second_at_250_C": 18.0, "arrhenius_activation_energy_eV_at_250_C": {"r²SCAN+rVV10": 1.49, "rev-vdW-DF2": 1.42, "optB88-vdW": 1.38}, "log10_rate_constant_per_second": {"r²SCAN+rVV10": [0.2, 3.6, 5.9, 7.5], "rev-vdW-DF2": [1.0, 4.3, 6.4, 8.0], "optB88-vdW": [1.5, 4.6, 6.8, 8.3], "spread": [1.3, 1.0, 0.9, 0.8]}}, "log10_share_of_sites_taken_if_it_did_not_react": {"r²SCAN+rVV10": [0.0, -0.1, -1.5, -3.2], "rev-vdW-DF2": [0.0, -0.2, -2.1, -3.6], "optB88-vdW": [0.0, -0.4, -2.4, -3.9], "spread": [0.0, 0.3, 0.9, 0.7]}}, "reactions": [{"equation": "pyridine → C₅H₄N* + H*, by C–H scission", "note": "By r²SCAN+rVV10 at 150 °C its H could return within a second, so its rate holds only if that H is carried off.", "vibrations": "calculated", "over_its_transition_state_from_the_bound_molecule": {"log10_prefactor_per_second_at_250_C": 13.3, "arrhenius_activation_energy_eV_at_250_C": {"r²SCAN+rVV10": 0.45, "rev-vdW-DF2": 0.43, "optB88-vdW": 0.44}, "log10_rate_constant_per_second": {"r²SCAN+rVV10": [7.9, 8.9, 9.6, 10.1], "rev-vdW-DF2": [8.1, 9.1, 9.8, 10.3], "optB88-vdW": [8.1, 9.1, 9.7, 10.2], "spread": [0.2, 0.2, 0.2, 0.2]}}, "log10_reverse_rate_constant_per_second": {"r²SCAN+rVV10": [6.0, 7.4, 8.3, 9.0], "rev-vdW-DF2": [6.4, 7.7, 8.6, 9.3], "optB88-vdW": [5.7, 7.2, 8.2, 8.9], "spread": [0.7, 0.5, 0.4, 0.4]}, "log10_chance_that_a_colliding_molecule_reacts_before_it_leaves": {"r²SCAN+rVV10": [0.0, 0.0, 0.0, 0.0], "rev-vdW-DF2": [0.0, 0.0, 0.0, 0.0], "optB88-vdW": [0.0, 0.0, 0.0, 0.0], "spread": [0.0, 0.0, 0.0, 0.0]}, "log10_rate_per_site_per_second": {"r²SCAN+rVV10": [4.5, 4.4, 4.4, 4.3], "rev-vdW-DF2": [4.5, 4.4, 4.4, 4.3], "optB88-vdW": [4.5, 4.4, 4.4, 4.3], "spread": [0.0, 0.0, 0.0, 0.0]}}]}, "notes_on_the_results": {"doubts": ["This four-layer slab takes a slight (2×1) distortion, which is calculated and not a measured one."]}, "run_times": ["placing of the adsorbate's starts, by geometry alone: 3 s on 4 vCPUs (Intel Xeon).", "relaxations with a learned potential, and not DFT, 2 runs (107 atoms): 2 to 30 s each on one shared H100.", "anneals by molecular dynamics, and relaxations with a learned potential, and not DFT, 2 runs (107 atoms): 23 to 67 s each on one shared H100.", "search for poses with the learned potential PET-MAD-S 1.6.0 and D3 (107 atoms): 966 s on 16 vCPUs (AMD EPYC).", "r²SCAN+rVV10 relaxation, with the learned potential PET-MAD choosing the steps, 8 runs (96 to 107 atoms): 184 to 427 s each on 16 vCPUs (AMD EPYC, Intel Xeon).", "r²SCAN+rVV10 single point, with a search for lower electronic states, 6 runs (96 to 107 atoms): 697 to 1,042 s each on 16 vCPUs (AMD EPYC).", "r²SCAN+rVV10 relaxation of a molecule in the DFT code, with the learned potential PET-MAD choosing the steps (11 atoms): 20 s on 8 vCPUs (AMD EPYC).", "r²SCAN+rVV10 single point of a molecule in the DFT code, with a search for lower electronic states (11 atoms): 25 s on 8 vCPUs (AMD EPYC).", "search for the step's paths with the learned potential PET-MAD and D3(BJ) (107 atoms): 1,847 s on 32 vCPUs (Intel Xeon).", "r²SCAN+rVV10 search for saddles and their ends in the DFT code, with the learned potential PET-MAD choosing the steps (107 atoms): 6,656 s on 32 vCPUs (Intel Xeon).", "rev-vdW-DF2 single point of a molecule in the DFT code, with a search for lower electronic states (11 atoms): 17 s on 8 vCPUs (AMD EPYC).", "optB88-vdW single point of a molecule in the DFT code, with a search for lower electronic states (11 atoms): 18 s on 8 vCPUs (AMD EPYC).", "RPBE single point of a molecule in the DFT code, with a search for lower electronic states (11 atoms): 9 s on 8 vCPUs (AMD EPYC).", "rev-vdW-DF2 single point, with a search for lower electronic states, 2 runs (96 to 107 atoms): 256 to 438 s each on 16 vCPUs (AMD EPYC, Intel Xeon).", "optB88-vdW single point, with a search for lower electronic states, 2 runs (96 to 107 atoms): 279 to 296 s each on 16 vCPUs (AMD EPYC).", "RPBE single point, with a search for lower electronic states, 2 runs (96 to 107 atoms): 533 to 954 s each on 16 vCPUs (Intel Xeon).", "rev-vdW-DF2 single points on 3 structures in the DFT code, with a search for lower electronic states (107 atoms): 1,402 s on 16 vCPUs (Intel Xeon).", "optB88-vdW single points on 3 structures in the DFT code, with a search for lower electronic states (107 atoms): 869 s on 16 vCPUs (AMD EPYC).", "RPBE single points on 3 structures in the DFT code, with a search for lower electronic states (107 atoms): 1,124 s on 16 vCPUs (AMD EPYC).", "r²SCAN+rVV10 force constants by finite differences in the DFT code, 11 runs (96 to 107 atoms): 407 to 4,745 s each on 16 vCPUs (AMD EPYC, Intel Xeon).", "r²SCAN+rVV10 force constants by finite differences in the DFT code (11 atoms): 216 s on 8 vCPUs (AMD EPYC)."]}